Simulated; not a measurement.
{"formula": "CePd2Al", "space_group": "Pnma", "property": "magnetic ground state among collinear orders", "method": {"name": "r²SCAN", "program": "dft", "known_error": "On compounds of Ce, Yb and the actinides in our tests, it told rightly whether a magnet has a net moment or is an antiferromagnet in 29 of 41, and gave moments to 30 of 43 that have no magnetic order."}, "notes": ["The moments are spins alone, and a site's is that within a sphere whose radius is about 0.4 of its atom's shortest bond.", "r²SCAN leaves the 4f electron of trivalent Ce at the Fermi level, which can make an insulator a metal. A partly filled 4f shell has several states in r²SCAN, and a calculation can end in one that is up to 0.1 eV per atom above the lowest.", "r²SCAN can give a metal moments that are too large, or that the real one lacks, and can choose the wrong order.", "The moment on Ce is the spin alone, without the orbital moment, which opposes the spin and is usually larger."], "caution": "Some of these results are doubtful; see the notes after them.", "values": {"magnetic_order": "antiferromagnetic", "kind_of_order_is_decided_in_this_method": false, "net_moment_μB_per_formula_unit": 0.0, "site_moments_μB": {"Ce": [0.91, -0.91]}, "list_of_orders": [{"order": "the ground state's order (spins opposed in none of the Ce–Ce pairs at 3.93 Å, half at 3.99 Å and half at 5.61 Å)", "energy_meV_per_magnetic_atom": -25}, {"order": "spins opposed in half of the Ce–Ce pairs at 3.93 Å, half at 3.99 Å and half at 5.61 Å", "energy_meV_per_magnetic_atom": -24}, {"order": "spins opposed in none of the Ce–Ce pairs at 3.93 Å, all at 3.99 Å and all at 5.61 Å", "energy_meV_per_magnetic_atom": -18.3}, {"order": "spins opposed in half of the Ce–Ce pairs at 3.93 Å, half at 3.99 Å and none at 5.61 Å", "energy_meV_per_magnetic_atom": -17.5}, {"order": "spins opposed in all of the Ce–Ce pairs at 3.93 Å, half at 3.99 Å and half at 5.61 Å", "energy_meV_per_magnetic_atom": -16.9}, {"order": "parallel spins", "energy_meV_per_magnetic_atom": 0}]}, "structure": {"cell": {"a": 7.566, "b": 6.946, "c": 5.931}, "sites": [["Ce", "4c", 0.0352, 0.25, 0.1588], ["Pd", "8d", 0.1759, 0.0514, 0.5867], ["Al", "4c", 0.3806, 0.25, 0.8409]], "relaxed_in": "r²SCAN", "starting_structure": "a calculated one from the Materials Project"}, "ground_state": {"method": "r²SCAN", "program": "dft", "energy_above_hull_meV_per_atom": 0}, "notes_on_the_results": {"notes": ["By their coarse meshes of k-points, the list's energies can be several meV off.", "One compound that might be among its lowest competing phases, CePdAl (from the Materials Project, space group Pmmn, with 42 atoms in its primitive cell), went uncalculated, so the energy above the hull may be too low.", "The magnetic order is undecided, since the lowest states are too close to rank with confidence. One of them has a net moment of 0.5 μB per formula unit, and the values are for another. Spins are parallel out to 3.93 Å, and opposed in half of the Ce–Ce pairs at 3.99 Å and in half at 5.36 Å. The spins form (010) layers 3.5 Å apart, two up and two down.", "This is the lowest state found from 15 collinear starts. The list's distances and energies, per Ce, are from rougher runs with fewer k-points, on the structure relaxed from parallel spins. With the full k-points, and relaxed only where that promised a gain, this state lies 20 meV per Ce below parallel spins. Relaxing this order promised next to no gain, so its structure is the one to which the parallel start relaxed. The list leaves out further states, from −17.3 up."]}}